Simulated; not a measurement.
{"formula": "SrCaPu2Te4", "space_group": "P2/m", "property": "relaxed structure and formation energy", "method": {"name": "r²SCAN+rVV10", "program": "dft", "known_error": "On compounds of Pa to Cm in our tests, with or without rVV10, it missed over 50 measured formation enthalpies by 0.07 to 0.08 eV per atom and 147 volumes by 2.2% on average."}, "notes": ["A learned potential took the relaxation's first steps, and DFT finished it. No distortion of lower symmetry was looked for, except any that an order of spins or orbitals brings, so the crystal may be unstable against one.", "The values with spin–orbit coupling rest on a further run, with no atom moved and the spins started along c. All the others leave it out. With Pa to Cm we haven't tested the coupling's effect on the formation energy against measurement, and it can differ much between functionals and between programs.", "The hull is built from a list of measured and predicted phases of these elements, in the same method. Most of those were relaxed by a learned potential and then loosely by DFT, which in a few left the potential's cell as it was.", "In our tests the cohesive energies of Th to Cm missed by up to 1 eV per atom.", "The density takes Pu's mass number as 244.", "The states at the Fermi level are averaged over about 0.1 eV.", "A label such as Pu1 counts that element's sites, in the structure's order.", "Our list of phases has no other structure of this formula, so none was compared.", "A partly filled 5f shell has several states in r²SCAN, and a calculation can end in one that is up to 0.1 eV per atom above the lowest, with another gap and another ranking of the magnetic orders. In our tests, r²SCAN's volumes for metals with moments on plutonium ran from 6% too small to 10% too large.", "The moments on plutonium are the spins alone, without the orbital moment, which opposes the spin and is usually as large or larger. The real moments on plutonium, and their order, may be quite different, and in many such metals they vanish. With five 5f electrons plutonium's real moment is about 1 μB at most, and with six it is zero, so a larger spin here doesn't mean a larger real moment.", "Plutonium has no stable isotope, so this crystal is radioactive.", "DFT can miss strong correlation in the 5f bands of plutonium, so the real states at the Fermi level may be quite different.", "r²SCAN+rVV10 can give a metal moments that are too large, or that the real one lacks, and can choose the wrong order."], "structure": {"cell": {"a": 7.833, "b": 4.52, "c": 7.929, "beta": 109.22}, "sites": [["Sr", "1a", 0, 0, 0], ["Ca", "1e", 0.5, 0.5, 0], ["Pu", "1f", 0, 0.5, 0.5], ["Pu", "1g", 0.5, 0, 0.5], ["Te", "2m", 0.2552, 0, 0.7488], ["Te", "2n", 0.2574, 0.5, 0.2556]], "relaxed_in": "r²SCAN+rVV10", "before_relaxation": {"source": "a calculated one from the Alexandria database", "space_group": "P2/m", "cell": {"a": 7.845, "b": 4.529, "c": 7.917, "beta": 109.29}, "sites": [["Sr", "1a", 0, 0, 0], ["Ca", "1e", 0.5, 0.5, 0], ["Pu", "1f", 0, 0.5, 0.5], ["Pu", "1g", 0.5, 0, 0.5], ["Te", "2m", 0.2536, 0, 0.7447], ["Te", "2n", 0.2587, 0.5, 0.2597]]}}, "values": {"formation_energy_eV_per_atom": -1.683, "energy_above_hull_meV_per_atom": 32, "cohesive_energy_eV_per_atom": 4.38, "band_gap_eV": 0.0, "states_at_fermi_level_per_eV_per_atom": 0.54, "unenhanced_sommerfeld_coefficient_mJ_per_K2_per_mol_of_atoms": 1.26, "density_g_per_cm3": 7.05, "volume_Å3_per_atom": 33.14, "magnetic_order": "antiferromagnetic", "kind_of_order_is_decided_in_this_method": true, "net_moment_μB_per_formula_unit": 0.0, "formation_energy_with_spin_orbit_eV_per_atom": -1.629, "band_gap_with_spin_orbit_eV": 0.0, "states_at_fermi_level_with_spin_orbit_per_eV_per_atom": 0.63, "dimensions_of_bonding": 3, "is_polar": false, "nearest_neighbours_Å": {"Pu–Te": 3.17, "Ca–Te": 3.2, "Sr–Te": 3.25}, "neighbours": {"Sr": "6 Te at 3.25 Å [SrTe₆ octahedron]", "Ca": "6 Te at 3.20 Å [CaTe₆ octahedron]", "Pu1": "6 Te at 3.22 Å [PuTe₆ octahedron]", "Pu2": "6 Te at 3.17 Å [PuTe₆ octahedron]", "Te1": "3 Pu (1 at 3.17 and 2 at 3.22 Å), 2 Ca at 3.20 Å and 1 Sr at 3.25 Å", "Te2": "3 Pu (2 at 3.17 and 1 at 3.22 Å), 1 Ca at 3.20 Å and 2 Sr at 3.25 Å"}, "lowest_mixture_of_other_formulas": [{"formula": "PuTe", "space_group": "Fm-3m", "share_of_atoms": 0.5, "formation_energy_eV_per_atom": -1.446, "structure_is_from": "the Materials Project"}, {"formula": "CaTe", "space_group": "Fm-3m", "share_of_atoms": 0.25, "formation_energy_eV_per_atom": -1.927, "structure_is_from": "the Materials Project"}, {"formula": "SrTe", "space_group": "Fm-3m", "share_of_atoms": 0.25, "formation_energy_eV_per_atom": -2.04, "structure_is_from": "the Materials Project"}], "energy_above_that_mixture_meV_per_atom": 32}, "notes_on_the_results": {"notes": ["Through its 6 Te, Sr shares edges with 2 Sr, 4 Ca and 6 Pu, and corners with 6 Pu. Through its 6 Te, Ca shares edges with 4 Sr, 2 Ca and 6 Pu, and corners with 6 Pu. Through its 6 Te, Pu1 shares edges with 4 Sr, 2 Ca and 6 Pu, and corners with 6 Ca. Through its 6 Te, Pu2 shares edges with 2 Sr, 4 Ca and 6 Pu, and corners with 6 Sr.", "The formation energy is relative to fcc Sr (ferromagnetic in r²SCAN+rVV10, unlike the real metal; the moments lower that metal by about 8 meV per Sr atom), fcc Ca, distorted δ-Pu (not its usual form, antiferromagnetic in r²SCAN+rVV10, unlike the real metal) and trigonal Te."]}, "run_times": {"relaxation_and_ground_state": ["The learned potential PET-OMat, first guess at the structure, which DFT may not use (8 atoms): 10 s on 4 vCPUs (AMD EPYC).", "r²SCAN+rVV10 single point (8 atoms, 36 k-points, spin-polarised): 94 s on 4 vCPUs (Intel Xeon).", "r²SCAN+rVV10 single point, 19 runs (spin-polarised): from 49 s (8 atoms, 180 k-points, light settings) to 6.0 min (32 atoms, 48 k-points, light settings) on 16 vCPUs (Intel Xeon), summing to 45 min.", "r²SCAN+rVV10 relaxation (8 atoms, 144 k-points, spin-polarised, 5 steps): 2.9 min on 16 vCPUs (Intel Xeon).", "r²SCAN+rVV10 single point with band energies, with its SCF unconverged (16 atoms, 196 k-points, bands at 157 k-points, spin-polarised): 13 min on 16 vCPUs (Intel Xeon).", "r²SCAN+rVV10 single point with band energies (16 atoms, 196 k-points, bands at 157 k-points, spin-polarised): 9.5 min on 16 vCPUs (Intel Xeon).", "r²SCAN+rVV10 single point with density of states (16 atoms, 40 k-points, 320-point k-mesh for the density of states, spin-polarised): 4.4 min on 16 vCPUs (Intel Xeon).", "r²SCAN+rVV10+SOC single point with density of states (16 atoms, 40 k-points, 320-point k-mesh for the density of states): 44 min on 16 vCPUs (Intel Xeon).", "Together these used 32 vCPU-hours."]}}